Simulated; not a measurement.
{"formula": "Mn4GaAl3", "space_group": "Pmmm", "property": "magnetic moments under pressure", "method": {"name": "r²SCAN, from cells of slightly less and more volume with the shape and atoms relaxed, at 0 K", "program": "dft", "known_error": "In our tests of r²SCAN on three strongly magnetic metals, the net moment's fall with pressure was within 12% of the measured one in two of them, but three times too small in YFe₂, and in 29 crystals whose d ln m/d ln V was 1 or more, another meta-GGA found no magnetic order in half, and typically differed by a factor of two in the rest."}, "notes": ["r²SCAN can give V, Cr or Mn moments that are too large, or that the real metal lacks, and may then make it far too soft. In one test, on ten metals in which a third or more of the atoms were of those elements and had at least 1 μB, three bulk moduli were 24 to 43% below the measured ones, and the rest within 18%.", "The remaining notes are on the crystal's structure and ground state.", "r²SCAN can give a metal moments that are too large, or that the real one lacks, and can choose the wrong order.", "r²SCAN's large moments on Mn made several metals' volumes over 5% too large in our tests."], "caution": "The crystal's structure or ground state is in some doubt; see the notes after the results.", "values": {"log_moment_slope_with_log_volume": 0.93, "hydrostatic_bulk_modulus_GPa": 98.2}, "structure": {"cell": {"a": 3.614, "b": 3.927, "c": 7.858}, "sites": [["Mn", "1a", 0, 0, 0], ["Mn", "1c", 0, 0, 0.5], ["Mn", "2r", 0, 0.5, 0.2491], ["Ga", "1f", 0.5, 0.5, 0], ["Al", "1h", 0.5, 0.5, 0.5], ["Al", "2s", 0.5, 0, 0.252]], "relaxed_in": "r²SCAN", "starting_structure": "a calculated one from the Alexandria database"}, "ground_state": {"method": "r²SCAN", "program": "dft", "energy_above_hull_meV_per_atom": 0, "magnetic_order": "antiferromagnetic"}, "notes_on_the_results": {"notes": ["With 2% less and more volume (steps of 0.02 in ln V), and the shape and atoms relaxed, in the same magnetic order, the pressure changes by +2.03 and −1.90 GPa, which is a bulk modulus of 98.2 GPa. Each 1% of volume changes a by 0.45%, b by 0.28% and c by 0.28%.", "The integral of the spin density's size, which is 1.77 μB per atom, changes by −1.92% when squeezed and by +1.81% when stretched, so d ln m/d ln V is 0.93.", "The remaining notes are on the crystal's structure and ground state.", "Against the structure on which the magnetic orders were first compared, the lowest one's relaxation strains the crystal by up to 2.9%."]}, "run_times": {"this_property": ["r²SCAN relaxation in a fixed cell, 8 runs (16 atoms, 400 k-points, spin-polarised): from 21 s (1 step) to 30 s (3 steps) on 16 vCPUs (AMD EPYC), summing to 3.4 min."]}}